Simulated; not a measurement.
{"property": "adsorption energy", "adsorbate": "tBuOH", "adsorbate_name": "tert-butanol", "adsorbate_formula": "C4H10O", "surface": "bare NiSi(010), in the setting Pnma, whose b is the shortest axis", "series": ["Adsorption of water and the alcohols, ROH, on bare NiSi(010), in the setting Pnma, whose b is the shortest axis, changing the group R", "Adsorption of tBuOH on bare silicides and aluminides, changing the compound"], "definition": "The energy of the slab with one adsorbate, less those of the relaxed clean slab and the free adsorbate, so that a negative one means binding. It has no zero-point, thermal or spin–orbit term.", "method": "Plane-wave PAW DFT, with a dipole correction and Gaussian smearing of 0.2 eV, extrapolated to none. r²SCAN+rVV10 relaxed the slabs at a cutoff of 570 eV with a shifted 2×2 mesh, and their energies are single points with a shifted 3×3 mesh. rev-vdW-DF2 and vdW-DF2 each relaxed the lowest structure and its references again, with no search of its own (so a looser form may be lower in it) and with the slab scaled to its own lattice, at 510 eV (570 for vdW-DF2). The free adsorbate is in a box, at Γ with 0.01 eV of smearing, relaxed from a conformer that the learned potential OrbMol chose. The DFT code's cutoffs are the middle of a smooth edge, and its single points have its search for lower electronic states. The slab's runs have no spin.", "slab": "The slab was cut from the bulk crystal, with 5 atomic layers. The lowest 2 are held at the bulk's places. Its cell has 40 Ni and 40 Si, and one adsorbate on one side, which is 0.89 per nm².", "search": "The learned potential PET-MAD with D3 and another learned potential proposed poses from 240 starts and 48 further moves. DFT took a few steps in 10 trials, and went on to relax 5. The search was for the whole molecule, and didn't look for its reactions, whose products may lie much lower. Starts were put in contact, so a barrier may lie between the gas and a structure here.", "known_errors": "This sort of face wasn't checked against measurements. On others r²SCAN+rVV10 mostly bound small adsorbates too strongly, with mean errors of 23% for atoms, radicals and CO on bare metals, 31% for other molecules there and 41% on bare conducting compounds. Against the RPA on its own structures, on Cu, Ru, Mo and TiN, r²SCAN+rVV10 bound molecules more strongly by 0.42 eV on average (44%, in 38 cases), and atoms and radicals by 0.45 eV (12%, in 17). rev-vdW-DF2 did so by 21% and 13%. In 70 random cases, two searches that were at least as thorough as this one differed by over 0.05 eV in five (by up to 1.2 eV, or about 50%), and in a sixth only one of them found a minimum with the molecule whole. So a lower structure is missed in a few per cent or more. In 25 cases, 1.3 to 2 times the area moved the energy by 0.02 eV on average (1%), and 0.19 at most. On ten metallic faces two more held layers moved CO's and O's energies by 0.06 eV on average (2%), and by 0.13 at most.", "notes": ["This five-layer slab takes a (1×2) distortion of up to 0.5 Å, which is calculated and not a measured one, and an adsorbate can change it.", "The energies here count from a higher, metastable form."], "adsorption_energy_eV": {"r²SCAN+rVV10": -1.33, "rev-vdW-DF2": -1.1, "vdW-DF2": -0.72}, "agreement": "The 3 functionals agree on the sign. They span 0.61 eV, or 46% of r²SCAN+rVV10's value.", "log10_of_the_desorption_rate_per_s": {"about": "Only an estimate, which takes the binding energy for the barrier. Its prefactor of 1e16 per second is assumed, and could be off by two or three powers of ten. Each 0.1 eV of error in the energy is about another, and r²SCAN+rVV10 mostly binds too strongly, so the true rate is probably higher, and may lie outside the range. A reaction may come first.", "150 °C": {"r²SCAN+rVV10": 0, "range_over_the_functionals": [0, 7]}, "300 °C": {"r²SCAN+rVV10": 4, "range_over_the_functionals": [4, 10]}}, "in_r²SCAN+rVV10": {"geometry": {"about": "A bond here is a distance within 0.4 Å of the sum of two covalent radii, or 0.3 Å with H.", "binding": "Its O is bonded to 1 Si of the surface.", "bonds_to_the_surface": {"adsorbate O (which had bonds to 1 C and 1 H) to surface Si": {"ang": [1.83], "bond_index_ICOBI": [0.5]}}, "height_of_its_lowest_O_over_the_outermost_Ni_and_Si_ang": 1.6, "its_most_changed_bonds_free_and_adsorbed_ang": {"C–O": [[1.438, 1.515]], "O–H": [[0.962, 1.003]], "C–C": [[1.525, 1.513], [1.525, 1.515], [1.519, 1.513]]}, "angles_free_and_adsorbed_deg": {"at its bonded O": [[107.7], [112.0]]}, "largest_move_in_the_slab_but_for_H_ang": {"Si": 0.09}, "shortest_distance_to_its_periodic_images_ang": 5.89}, "parts_of_the_energy_eV": {"straining_the_slab": 0.06, "straining_the_adsorbate": 0.18, "between_its_periodic_images_without_the_slab": 0.0, "joining_the_two_in_those_shapes": -1.57}, "rVV10's_term_within_the_whole_eV": -0.4, "bader_charges_e": {"net_on_the_adsorbate's_atoms": -0.15, "at_its_closest_bonds_before_and_after": {"adsorbate O (which had bonds to 1 C and 1 H)": [-1.11, -1.3], "surface Si": [0.28, 0.77]}}, "dipole_of_the_free_adsorbate_debye": 1.57, "work_function_clean_and_covered_eV": [4.81, 3.68], "other_relaxed_structures": [{"binding": "Its O is bonded to 1 Ni of the surface.", "closest_bonds": ["adsorbate O (which had bonds to 1 C and 1 H) to surface Ni, 2.09 Å"], "energy_from_the_same_zero_eV": -0.94}], "structure": {"about": "In Å, from the slab's nearest atom, with z along the outward normal.", "cell_ang": [[10.179, 0.0, 0.0], [0.0, 11.095, 0.0], [0.0, 0.0, 28.0]], "adsorbate": ["C 1.71 -0.48 3.13", "C 0.46 0.35 3.00", "C 0.51 1.62 3.83", "C -0.81 -0.44 3.22", "O 0.39 0.85 1.57", "H 1.81 -0.84 4.16", "H 2.60 0.10 2.88", "H 1.67 -1.35 2.46", "H 1.40 2.21 3.59", "H -0.38 2.23 3.66", "H 0.55 1.35 4.89", "H -1.69 0.17 3.02", "H -0.84 -1.33 2.58", "H -0.84 -0.77 4.26", "H 1.04 1.60 1.40"], "nearest_atoms_of_the_slab": ["Si 0.00 0.00 0.00", "Si 2.59 2.70 0.09", "Ni -1.69 -1.46 -0.04", "Ni 0.88 -2.20 -0.14", "Ni 0.98 1.64 -1.46", "Ni 0.87 4.10 -0.02", "Ni 3.40 -1.45 -0.02", "Ni -1.57 1.04 -1.38", "Si 2.68 -3.68 -0.04", "Si 1.91 -0.56 -1.44", "Si -0.63 3.26 -1.46", "Ni 3.52 1.05 -1.39", "Si -2.53 2.68 0.02", "Si 5.10 -0.02 0.02", "Si -2.39 -3.69 -0.02"]}}, "as_the_other_functionals_relaxed_it": {"rev-vdW-DF2": {"lattice_longer_by_percent": 0.9, "bond_from_its_O_to_Si_ang": 1.86, "clean_slab's_largest_move_from_r²SCAN+rVV10's_scaled_one_ang": 0.5}, "vdW-DF2": {"lattice_longer_by_percent": 4.0, "bond_from_its_O_to_Si_ang": 1.94, "clean_slab's_largest_move_from_r²SCAN+rVV10's_scaled_one_ang": 0.5}}, "orbital_levels_from_the_vacuum_eV": {"about": "An empty level within 1.2 eV of the vacuum is left out.", "r²SCAN+rVV10": {"free_adsorbate": {"highest_filled": -6.47}}}, "runs_below": "They are those on the slab with its adsorbate, and any that ran out of memory. The references' had like inputs, and are left out with their warnings. The first steps were stopped after six on purpose, which the DFT code can call a failure.", "run_times": ["relaxations with a learned potential, and not DFT (95 atoms): 25 s on one shared H100.", "search for poses with the learned potential PET-MAD-S 1.6.0 and D3 (95 atoms): 982 s on 16 vCPUs (AMD EPYC).", "r²SCAN+rVV10 first steps from several poses in the DFT code, 3 runs (95 atoms): 905 to 1,575 s each on 8 vCPUs (AMD EPYC, Intel Xeon).", "r²SCAN+rVV10 relaxation, 5 runs (95 atoms): 109 to 1,250 s each on 8 vCPUs (AMD EPYC, Intel Xeon).", "run in the DFT code that needed more memory, 2 runs: 547 to 772 s each on 8 vCPUs (Intel Xeon).", "r²SCAN+rVV10 single point, 2 runs (95 atoms): 264 to 1,041 s each on 16 vCPUs (AMD EPYC, Intel Xeon).", "r²SCAN+rVV10 single point, 2 runs (95 atoms): 297 to 391 s each on 8 vCPUs (AMD EPYC).", "rev-vdW-DF2 relaxation (95 atoms): 700 s on 8 vCPUs (AMD EPYC).", "rev-vdW-DF2 single point (95 atoms): 174 s on 8 vCPUs (Intel Xeon).", "vdW-DF2 relaxation (95 atoms): 2,599 s on 8 vCPUs (Intel Xeon).", "vdW-DF2 single point (95 atoms): 91 s on 8 vCPUs (AMD EPYC)."]}